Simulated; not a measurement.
{"material": "amorphous SiO₂/largely crystalline HfO₂ with an oxide layer of 75% Dy and 25% Tl", "family": "dipole layers between amorphous silica and largely crystalline hafnia", "design": {"dopant": "Tl", "codopant": "Dy", "share": 75}, "added_cations_1e14_per_cm2": {"Dy": 5.44, "Tl": 1.81}, "method": "Learned potentials made this structure. NEP89 quenched the two films, and PET-MAD relaxed them, and then, with every mass set to 25 u, melted the middle of the stack at 5000 K, held it at 3200 K for 4.5 ps, cooled it to 1400 K in 9 ps and then to 100 K, and relaxed it. r²SCAN in our DFT code at 500 eV (PAW, Γ point, dipole correction) then relaxed it for up to 12 steps, towards 0.12 eV/Å. Atoms tagged 0 stayed where the potentials put them, and those tagged 2 moved as one body. The undoped stacks' and crystalline oxides' values were calculated beforehand in our DFT code, with the same PAW files. A threshold shift is the vacuum step of a blank, which is the same stack with a layer of HfO₂, less this stack's. The learned potential is poor for open 4f shells, so it melted Y in place of Dy, and only the DFT relaxation tells the two apart. There Dy is trivalent, with its 4f electrons held in the core, so their levels are left out of the gap.", "check_against_measurements": "This method missed its check: for six elements, differences between mean shifts were 0.32 V off, where 0.25 was allowed and predicting no change gives 0.44. That supports a large change's direction, and not its size. The other quantities are unchecked. Measured with Dy alone, in other stacks: about −0.25 V from a 1 nm cap, of which an unknown share reached the interface (Van Elshocht et al., Journal of Vacuum Science and Technology B 27, 209, 2009). No measured shift was compared for Tl.", "limits": "There is no silicon channel, gate metal or fixed charge, and the layer was put at the interface by hand. The potentials have no explicit long-range electrostatics. PET-MAD's energies favour large dipoles more than r²SCAN's do, so it probably exaggerates differences between layers. The slab's free faces can set its gap. The melt's height is fixed by an assumed volume for each oxide, which the added thickness mostly repeats.", "note": "This is one small glass. Its step scatters from glass to glass by 0.6 to 1.2 V, depending on the layer, so only the mean of many is a prediction. A state's shares are as our DFT code divides it among the atoms, and another division would give other shares.", "caution": "Some of these results are doubtful; see the notes after them.", "zero_of_the_shifts": "The blank only adds HfO₂ to HfO₂, which should shift nothing, yet its vacuum step lies 0.26 ± 0.05 V from that of the stack with no layer, for an unknown cause. So the zero of these shifts is unsure by about that much, and those from the blank were mostly more negative than the measured ones.", "threshold_shift_of_all_cells_V": {"mean": -0.504, "standard_error": 0.078, "cells": 124, "mean_from_the_stack_with_no_layer": -0.222}, "r2SCAN": {"vacuum_step_hafnia_less_silica_eV": -0.789, "slab_gap_eV": 4.036, "highest_filled_state_shares": {"O": 0.72, "Si": 0.0, "Hf": 0.02, "Dy": 0.02, "Tl": 0.23}, "lowest_empty_state_shares": {"O": 0.39, "Si": 0.0, "Hf": 0.61, "Dy": 0.0, "Tl": 0.0}, "threshold_shift_V": 0.022, "largest_force_left_eV_per_angstrom": 0.108, "dopants": {"Dy": {"effective_coordination_number": 5.23, "oxygen_bond_angstrom": 2.253, "share_of_its_oxygens_on_Si": 0.36, "share_of_its_oxygens_on_Hf": 0.64}, "Tl": {"effective_coordination_number": 5.37, "oxygen_bond_angstrom": 2.74, "share_of_its_oxygens_on_Si": 0.55, "share_of_its_oxygens_on_Hf": 0.64}}, "Si_O_Si_bridges": 44, "oxygens_on_one_Si": 8, "O_O_bonds": 0}, "structure_from_the_learned_potentials": {"cell_angstrom": [10.5, 10.5, 29.0], "elements": "O Si Si O O Si Si O O Si O O O O O O Si Si O O O O O Si O O O O O Si O O Si Si Si O O O O O Si O Si O O Si O Si O O O O O O Si Si Si O Si O Si O O O O O Si Si Si O O O O O Hf O O O O O Hf O Hf O Hf O O O O Hf O O O O O Hf O Hf Hf O Hf O O Hf Hf O O O O Hf O O Hf O O Hf Hf O Hf Hf O Hf Hf O O O Hf O O O O Hf O Hf O O Hf Hf O O O O O O O Dy O O Tl O Tl O O O Dy O Dy Dy Dy O O Dy", "tags": "100010010110110111110011000011111010011100101100100110011100101100100111222212212121221211222221122221211212112212211212111111212112211222111111111111111111111111", "positions_angstrom": [[1.155, 2.377, 10.797], [0.858, 0.258, 6.699], [0.683, 7.931, 6.351], [0.767, 7.976, 7.981], [5.535, 0.892, 12.357], [5.648, 7.048, 6.606], [1.409, 3.101, 6.764], [4.446, 6.164, 13.148], [6.904, 7.275, 5.553], [6.709, 1.333, 13.492], [10.277, 0.553, 12.078], [8.52, 2.298, 8.227], [6.118, 2.217, 14.73], [4.786, 3.302, 12.109], [2.857, 6.079, 8.071], [2.359, 7.406, 12.632], [2.97, 6.563, 13.893], [4.993, 2.026, 11.187], [8.004, 7.478, 11.363], [1.734, 8.789, 10.4], [10.346, 3.455, 6.506], [1.143, 9.414, 5.817], [1.807, 1.824, 13.388], [9.243, 0.227, 10.824], [4.306, 6.373, 5.95], [8.108, 4.556, 7.005], [7.948, 8.412, 7.638], [8.141, 2.042, 5.753], [8.036, 9.91, 11.608], [7.508, 2.44, 9.498], [7.645, 2.374, 12.63], [1.366, 6.3, 10.432], [5.004, 6.666, 11.679], [8.178, 8.204, 6.017], [7.011, 8.734, 11.118], [1.36, 10.481, 8.222], [1.685, 6.778, 5.823], [3.606, 1.783, 10.272], [6.507, 9.233, 9.661], [10.402, 7.93, 12.236], [8.206, 0.493, 6.307], [6.148, 6.028, 7.754], [8.634, 3.609, 12.87], [6.993, 0.261, 7.402], [10.214, 3.129, 12.839], [1.236, 7.588, 11.462], [1.627, 2.932, 8.351], [8.802, 3.104, 6.83], [9.943, 9.772, 9.715], [5.395, 8.51, 7.335], [6.852, 3.969, 9.256], [8.57, 4.779, 11.743], [3.952, 6.66, 10.452], [9.749, 0.4, 6.821], [2.838, 5.842, 6.477], [2.378, 2.794, 9.82], [7.798, 5.936, 10.941], [6.22, 5.708, 11.243], [6.639, 9.308, 8.07], [1.596, 1.596, 6.131], [0.689, 1.934, 12.266], [2.412, 4.269, 6.191], [5.622, 8.217, 11.86], [6.135, 1.772, 10.022], [9.667, 7.594, 5.828], [8.064, 9.692, 5.312], [2.759, 5.839, 9.694], [0.899, 9.18, 9.072], [7.376, 5.182, 8.322], [8.282, 5.992, 9.383], [8.652, 1.668, 10.425], [2.962, 4.282, 10.036], [4.502, 6.842, 21.876], [4.172, 8.591, 23.687], [3.023, 10.342, 23.261], [6.981, 5.092, 23.641], [8.287, 1.63, 16.752], [9.425, 8.595, 23.684], [7.023, 10.345, 21.682], [8.434, 3.904, 18.42], [0.36, 1.592, 22.155], [8.544, 4.133, 14.366], [5.616, 5.091, 22.163], [8.247, 1.468, 19.473], [3.026, 3.342, 23.259], [1.728, 5.097, 23.637], [5.726, 1.619, 20.121], [7.029, 6.836, 21.68], [5.816, 0.231, 17.859], [9.853, 8.52, 17.936], [4.499, 3.342, 21.868], [4.498, 10.345, 21.877], [9.751, 6.846, 21.872], [1.727, 1.592, 23.627], [9.424, 5.097, 23.688], [1.704, 10.355, 19.541], [9.739, 5.101, 16.355], [8.279, 6.842, 23.264], [5.614, 1.594, 22.166], [9.422, 1.588, 23.683], [8.278, 3.343, 23.27], [3.154, 7.6, 15.095], [1.774, 3.346, 21.675], [2.064, 3.387, 19.491], [4.609, 5.034, 18.003], [7.03, 3.343, 21.683], [0.501, 1.598, 20.029], [9.75, 3.346, 21.879], [0.725, 6.937, 17.912], [9.793, 1.776, 18.102], [9.744, 10.342, 21.866], [6.983, 8.592, 23.633], [9.987, 5.237, 18.285], [1.774, 10.339, 21.674], [1.778, 6.842, 21.675], [6.997, 3.14, 19.606], [6.926, 6.92, 19.475], [4.168, 1.597, 23.687], [3.753, 8.469, 16.842], [3.026, 6.841, 23.262], [3.408, 6.66, 17.718], [6.799, 10.434, 19.545], [2.11, 6.901, 19.426], [8.809, 6.838, 18.866], [0.67, 5.19, 20.007], [2.929, 1.456, 19.255], [0.365, 5.096, 22.16], [3.23, 5.152, 19.726], [1.731, 8.594, 23.632], [3.188, 3.597, 17.777], [2.939, 8.805, 18.951], [8.278, 10.341, 23.263], [6.98, 1.596, 23.642], [1.766, 0.881, 15.32], [5.943, 8.588, 20.041], [4.171, 5.088, 23.682], [0.364, 8.596, 22.156], [5.612, 8.593, 22.163], [0.542, 8.59, 19.992], [5.86, 3.237, 17.957], [6.039, 5.078, 19.959], [5.512, 8.768, 16.069], [2.898, 10.299, 16.66], [9.167, 8.78, 16.037], [2.303, 5.134, 14.27], [4.276, 3.639, 14.236], [7.546, 0.076, 14.111], [8.078, 9.327, 18.444], [6.662, 6.766, 15.291], [0.252, 10.412, 18.008], [3.593, 9.777, 13.224], [0.942, 9.862, 14.418], [0.364, 2.054, 16.009], [6.134, 6.476, 17.774], [9.607, 9.26, 13.779], [3.393, 2.098, 15.426], [0.375, 4.005, 15.016], [7.356, 3.577, 16.224], [4.204, 1.659, 17.467], [0.524, 3.413, 18.182], [5.248, 4.707, 15.907], [7.289, 10.113, 16.328]]}, "structure_after_r2SCAN": {"cell_angstrom": [10.5, 10.5, 29.0], "elements": "O Si Si O O Si Si O O Si O O O O O O Si Si O O O O O Si O O O O O Si O O Si Si Si O O O O O Si O Si O O Si O Si O O O O O O Si Si Si O Si O Si O O O O O Si Si Si O O O O O Hf O O O O O Hf O Hf O Hf O O O O Hf O O O O O Hf O Hf Hf O Hf O O Hf Hf O O O O Hf O O Hf O O Hf Hf O Hf Hf O Hf Hf O O O Hf O O O O Hf O Hf O O Hf Hf O O O O O O O Dy O O Tl O Tl O O O Dy O Dy Dy Dy O O Dy", "tags": "100010010110110111110011000011111010011100101100100110011100101100100111222212212121221211222221122221211212112212211212111111212112211222111111111111111111111111", "positions_angstrom": [[1.124, 2.458, 10.754], [0.858, 0.258, 6.699], [0.683, 7.931, 6.351], [0.767, 7.976, 7.981], [5.647, 1.048, 12.243], [5.648, 7.048, 6.606], [1.409, 3.101, 6.764], [4.539, 6.235, 13.068], [6.904, 7.275, 5.553], [6.761, 1.61, 13.346], [10.296, 0.614, 12.035], [8.52, 2.298, 8.227], [6.031, 2.41, 14.59], [4.774, 3.401, 11.966], [2.857, 6.079, 8.071], [2.512, 7.595, 12.576], [3.118, 6.78, 13.847], [4.984, 2.096, 11.082], [8.123, 7.578, 11.198], [1.77, 8.838, 10.372], [10.346, 3.455, 6.506], [1.143, 9.414, 5.817], [1.924, 1.779, 13.24], [9.256, 0.266, 10.801], [4.306, 6.373, 5.95], [8.108, 4.556, 7.005], [7.948, 8.412, 7.638], [8.141, 2.042, 5.753], [8.071, 9.95, 11.604], [7.485, 2.442, 9.473], [7.641, 2.758, 12.562], [1.475, 6.349, 10.478], [5.125, 6.693, 11.608], [8.178, 8.204, 6.017], [7.075, 8.788, 11.074], [1.36, 10.481, 8.222], [1.685, 6.778, 5.823], [3.579, 1.794, 10.227], [6.513, 9.302, 9.651], [10.49, 7.966, 12.247], [8.206, 0.493, 6.307], [6.148, 6.028, 7.754], [8.81, 3.816, 12.885], [6.993, 0.261, 7.402], [10.318, 3.177, 12.874], [1.326, 7.665, 11.47], [1.627, 2.932, 8.351], [8.802, 3.104, 6.83], [9.942, 9.786, 9.706], [5.395, 8.51, 7.335], [6.852, 3.969, 9.256], [8.828, 4.981, 11.751], [4.089, 6.648, 10.373], [9.749, 0.4, 6.821], [2.838, 5.842, 6.477], [2.373, 2.824, 9.804], [7.951, 6.013, 10.902], [6.385, 5.752, 11.255], [6.639, 9.308, 8.07], [1.596, 1.596, 6.131], [0.727, 1.978, 12.229], [2.412, 4.269, 6.191], [5.721, 8.239, 11.829], [6.077, 1.781, 9.881], [9.667, 7.594, 5.828], [8.064, 9.692, 5.312], [2.824, 5.861, 9.695], [0.899, 9.18, 9.072], [7.376, 5.182, 8.322], [8.355, 5.965, 9.324], [8.59, 1.682, 10.438], [2.983, 4.299, 10.008], [4.402, 7.419, 21.534], [4.072, 9.168, 23.345], [2.923, 10.918, 22.92], [6.88, 5.669, 23.299], [8.175, 1.943, 16.571], [9.325, 9.171, 23.343], [6.923, 10.922, 21.34], [8.451, 4.328, 17.934], [0.259, 2.169, 21.813], [8.73, 4.342, 14.382], [5.516, 5.668, 21.821], [8.195, 1.98, 19.184], [2.926, 3.918, 22.917], [1.628, 5.674, 23.296], [5.668, 2.188, 19.756], [6.929, 7.413, 21.338], [5.646, 0.446, 17.572], [9.799, 8.982, 17.763], [4.399, 3.919, 21.526], [4.398, 10.921, 21.535], [9.65, 7.422, 21.53], [1.627, 2.169, 23.286], [9.324, 5.674, 23.346], [1.696, 10.819, 19.222], [10.094, 5.858, 15.953], [8.179, 7.419, 22.923], [5.514, 2.171, 21.824], [9.322, 2.164, 23.341], [8.177, 3.92, 22.928], [3.415, 7.831, 14.999], [1.674, 3.923, 21.333], [1.971, 3.913, 19.165], [4.563, 5.553, 17.779], [6.929, 3.919, 21.341], [0.425, 2.224, 19.648], [9.65, 3.923, 21.537], [0.674, 7.5, 17.714], [9.789, 2.253, 17.772], [9.643, 10.919, 21.524], [6.883, 9.168, 23.291], [9.976, 5.753, 17.859], [1.674, 10.916, 21.332], [1.678, 7.418, 21.333], [7.026, 3.67, 19.271], [6.851, 7.602, 19.126], [4.068, 2.173, 23.345], [4.08, 8.85, 16.72], [2.926, 7.418, 22.921], [3.273, 7.105, 17.473], [6.721, 10.978, 19.25], [2.082, 7.392, 19.167], [8.676, 7.221, 18.447], [0.598, 5.645, 19.637], [2.845, 1.967, 18.968], [0.264, 5.673, 21.818], [3.202, 5.646, 19.507], [1.63, 9.171, 23.29], [3.204, 4.12, 17.55], [2.942, 9.262, 18.871], [8.177, 10.918, 22.922], [6.88, 2.173, 23.3], [1.743, 1.059, 15.221], [5.8, 9.188, 19.772], [4.07, 5.664, 23.34], [0.263, 9.172, 21.815], [5.512, 9.17, 21.821], [0.409, 9.167, 19.704], [5.828, 3.689, 17.696], [6.04, 5.679, 19.493], [5.545, 9.267, 15.433], [3.014, 10.608, 16.514], [9.063, 9.142, 15.887], [2.414, 5.366, 14.2], [4.26, 3.896, 14.058], [7.706, 0.444, 13.944], [7.966, 9.66, 18.334], [6.703, 7.156, 14.923], [0.234, 10.863, 17.728], [3.798, 9.92, 13.288], [0.979, 9.967, 14.412], [0.257, 2.205, 15.804], [5.755, 7.458, 17.499], [9.66, 9.382, 13.718], [3.158, 2.571, 15.35], [0.624, 4.284, 15.115], [7.235, 3.827, 15.94], [4.186, 2.103, 17.274], [0.562, 3.942, 17.623], [5.293, 5.11, 15.668], [7.265, 10.474, 16.07]]}, "notes_on_the_results": {"known_limit": "Where our DFT code holds a lanthanide's 4f shell in the core, it uses pslibrary's PAW files with an added f projector. That projector was set by agreement with VASP, so a repeat in VASP isn't wholly independent. "}, "run_times": ["melt and quench of 2 cells with the learned potential PET-MAD, 64 runs (162 atoms): 2,609 to 7,715 s each on 4 vCPUs (AMD EPYC, Intel Xeon).", "r²SCAN relaxation in our DFT code, 124 runs (162 atoms): 99 to 851 s each on 16 vCPUs (AMD EPYC, Intel Xeon).", "HSE06 single point in our DFT code, 4 runs (162 atoms): 441 to 795 s each on 16 vCPUs (AMD EPYC, Intel Xeon)."]}